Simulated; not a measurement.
{"formula": "YNi2Sb2", "space_group": "P4/nmm", "property": "Mössbauer parameters", "of": {"nucleus": "121Sb"}, "method": {"name": "r²SCAN", "program": "dft", "known_error": "In our tests its isomer shifts missed 16 measured ones by 0.5 mm/s on average, and its quadrupole couplings missed 83 measured ones of various elements, three of them Sb's, by 10% in the median."}, "notes": ["The parameters are for atoms at rest. Velocities are for the γ ray of 37.13 keV. The coupling is eQVzz, for the ground level's tabulated quadrupole moment Q of −543 mb (Stone, IAEA, INDC(NDS)-0833, 2021). A site's number counts its element's sites in the structure's order.", "The isomer shift is against InSb, from the density at the nucleus by a straight line that is fitted to the measured shifts of 16 sites. In our tests that line put InSb itself at +0.47 mm/s, and not at zero. How well it ranks similar crystals hasn't been tested.", "Spin–orbit coupling is left out, which can move the gradients at and beside Sb. In our tests it moved some heavy elements' by next to nothing, and Bi's in Bi₂Se₃ by over half."], "caution": "The crystal's structure or ground state is in some doubt; see the notes after the results.", "values": {"sites": {"Sb1": {"isomer_shift_mm_per_s": 0.23, "quadrupole_coupling_mm_per_s": 7.35, "Vzz_1e21_V_per_m2": -16.8, "asymmetry": 0, "Vzz_axis": "along c"}, "Sb2": {"isomer_shift_mm_per_s": 2.56, "quadrupole_coupling_mm_per_s": 0.91, "Vzz_1e21_V_per_m2": -2.09, "asymmetry": 0, "Vzz_axis": "along c (towards a neighbouring Ni)"}}, "mean_isomer_shift_mm_per_s": 1.39}, "structure": {"origin_choice": 2, "cell": {"a": 4.396, "c": 9.929}, "sites": [["Y", "2c", 0.25, 0.25, 0.2346], ["Ni", "2a", 0.75, 0.25, 0], ["Ni", "2c", 0.25, 0.25, 0.6261], ["Sb", "2b", 0.75, 0.25, 0.5], ["Sb", "2c", 0.25, 0.25, 0.8733]], "relaxed_in": "r²SCAN", "starting_structure": "a calculated one from the Open Quantum Materials Database"}, "ground_state": {"method": "r²SCAN", "program": "dft", "energy_above_hull_meV_per_atom": 93, "magnetic_order": "none"}, "notes_on_the_results": {"notes": ["By Löwdin's projections, Sb1's valence shell holds 1.64 s and 3.55 p electrons, of which the p orbital along the axis of Vzz holds 1.34 electrons, and the two across it 1.11 each on average; Sb2's valence shell holds 1.54 s and 3.84 p electrons, of which the p orbital along the axis of Vzz holds 1.27 electrons, and the two across it 1.29 each on average. These counts move charge from anions to cations, so they compare only between sites with like neighbours, and to about 0.03 electron. In our tests such counts followed large changes of a gradient, but not always those of about 10%. In a few test crystals an s electron was worth about −19 mm/s of shift, and a p electron +1.", "The remaining notes are on the crystal's structure and ground state.", "Learned potentials relaxed some other structures of this formula and put them higher, and DFT didn't calculate them, so one may still be lower."]}, "run_times": {"this_property": ["r²SCAN single point with electric field gradients (10 atoms, 2,028 k-points): 29 s on 16 vCPUs (Intel Xeon).", "r²SCAN single point with electric field gradients (10 atoms, 968 k-points): 35 s on 4 vCPUs (AMD EPYC).", "r²SCAN single point (10 atoms, 486 k-points): 34 s on 4 vCPUs (AMD EPYC).", "Together these used 12 vCPU-minutes."]}}